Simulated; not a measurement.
{"formula": "Zr6CoIn2", "space_group": "P-62m", "property": "orbital make-up of the electronic states", "method": {"name": "r²SCAN, with Löwdin's projections of the states", "program": "our DFT code", "known_error": "In our tests on 61 crystals, our DFT code and VASP agreed within 0.05 eV on a centre and 1 point on a share nine times in ten, but another choice of orbitals often changes a share by 10 to 60% of itself, and typically moves a centre by 0.1 eV, or by 0.3 for an early metal's d and 0.7 for a metal's p."}, "notes": ["Our DFT code projects the states on free atoms' orbitals, made orthogonal by Löwdin's method, and our own script averages over energy, so counts and shares are approximate.", "A shell's centre is the mean energy of the middle 80% of its filled states, over all its element's atoms, and its marks are the means around their 10% and 90% points. Its count includes its share of the bonds, so a formally empty shell has one too.", "Energies are from the Fermi level, and states are counted down to −12 eV, or −17 for Zr 4d, In 5s and In 5p. A shell may have gaps between its marks, so its centre is a mean and needn't be a level. Weight in a distant band can pull a mark far out, and the centre too.", "Densities of states are of both spins, and are converged to about 5%, except beside narrow peaks and in dips. Those at the Fermi level are averaged over about 0.1 eV, so beside a steep edge they take in its tail.", "The rest of the states lies in shells that aren't named, such as most elements' outer s, or in no orbital, as between the atoms. Most metals' empty p shells aren't projected on, so their neighbours' counts and shares take in part of that weight.", "These states are calculated without spin–orbit coupling, which would split In 5p.", "The remaining notes are on the crystal's structure and ground state.", "r²SCAN puts the magnetic metals Cr, Fe and Co too low in energy beside many of their compounds, so one that has been made can seem unstable, most of all where that element is among its competing phases."], "caution": "The crystal's structure or ground state is in some doubt; see the notes after the results.", "structure": {"cell": {"a": 8.125, "c": 3.394}, "sites": [["Zr", "3f", 0.3897, 0, 0], ["Zr", "3g", 0.7608, 0, 0.5], ["Co", "1a", 0, 0, 0], ["In", "2d", "1/3", "2/3", 0.5]], "relaxed_in": "r²SCAN", "starting_structure": "a calculated one from the Materials Cloud three-dimensional crystals database, as copied in the data set Massive Atomic Diversity"}, "values": {"filled_shells": {"Zr 4d": {"electrons_per_atom": 3.0, "centre_eV": -1.49, "lower_mark_eV": -3.6, "upper_mark_eV": -0.3}, "Co 3d": {"electrons_per_atom": 7.9, "centre_eV": -2.08, "lower_mark_eV": -2.8, "upper_mark_eV": -1.0}, "In 5s": {"electrons_per_atom": 1.2, "centre_eV": -5.86, "lower_mark_eV": -7.3, "upper_mark_eV": -2.7}, "In 5p": {"electrons_per_atom": 2.5, "centre_eV": -2.06, "lower_mark_eV": -4.6, "upper_mark_eV": -0.5}}, "states_at_the_fermi_level_per_eV_per_atom": 0.84, "mean_states_per_eV_per_atom_in_ranges_from_the_fermi_level": {"−1.5 to 0 eV": 1.14, "−0.3 to 0 eV": 0.92, "0 to 0.3 eV": 0.92, "0 to 1.5 eV": 0.86}, "shares_at_the_fermi_level_percent": {"Zr 4d": 75, "In 5p": 8, "Co 3d": 6, "In 5s": 1, "the rest": 10}, "states_at_the_fermi_level_per_eV_per_atom_of_its_element": {"Zr 4d": 0.95, "Co 3d": 0.49, "In 5s": 0.026, "In 5p": 0.32}}, "ground_state": {"method": "r²SCAN", "program": "our DFT code", "energy_above_hull_meV_per_atom": 23, "magnetic_order": "ferromagnetic"}, "notes_on_the_results": {"notes": ["Within 1.5 eV of the Fermi level the density of states, per eV and atom and averaged over about 0.1 eV, is highest (1.40) at −0.35 eV. Within 1.5 eV of the Fermi level it is lowest (0.76) at +0.55 eV.", "The remaining notes are on the crystal's structure and ground state.", "DFT often gives a metal weak moments that the real one lacks, so this one's may not be real."]}, "run_times": {"this_property": ["Our DFT code, r²SCAN single point with density of states (9 atoms, 275 k-points, 1,900-point k-mesh for the density of states, spin-polarised): 35 s on 16 vCPUs (AMD EPYC)."]}}